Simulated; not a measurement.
{"material": "perovskite BaTiO₃ with 1 Nb for Ti and 1 N for O in 8 formula units, in the lowest arrangement found, stress-free", "wanted": "its permittivity, soft modes and gap, as a capacitor's dielectric", "series": ["perovskite ATiO₃ with 1 Nb for Ti and 1 N for O in 8 formula units, in the lowest arrangement found, stress-free: A changes", "perovskite BaTiO₃ with 1 M for Ti and 1 N for O in 8 formula units, in the lowest arrangement found, stress-free: M changes", "perovskite BaMO₃ with 1 Nb for M and 1 N for O in 8 formula units, in the lowest arrangement found, stress-free: M changes"], "method": "Plane-wave PAW DFT in VASP 6.6.1 (a patched build, r10), at 0 K and without spin, in a neutral periodic cell, Ba₈Ti₇NbO₂₃N. It has a cutoff of 600 eV, mostly the GW potentials, a correction for Pulay stress, and 8 k-points, moved a quarter of a step off Γ. The learned potential PET-MAD relaxed all 3 distinct arrangements of the added and missing atoms. It then searched for distortions from 40 shaken starts, and PBEsol relaxed its lowest 3 minima and went on from the lowest. Each functional relaxed the atoms and the lattice itself, and went on downhill wherever a vibration at Γ was unstable, alone or with a strain, whose stiffness was taken from the learned potential. So only distortions with this cell's period were tried. Force constants are by central differences: along all 117 directions in PBEsol, and along the soft and polar ones (14 in r²SCAN+rVV10 and 18 in the LDA) in the others, with PBEsol's between the rest. Optical permittivities and Born charges are by perturbation theory, which VASP doesn't have for meta-GGAs. So each permittivity that is labelled r²SCAN+rVV10 has that functional's structure and forces, but PBEsol's optical part and Born charges on that structure. For fields of 1 MV/cm, the atoms are relaxed at fixed strain under the field's forces on their zero-field Born charges, with the symmetry that the field leaves. Gaps are on a finer mesh through Γ. A hybrid's is for the r²SCAN+rVV10 structure, as PBEsol's gap there plus the hybrid's change from it on a coarse mesh. The dielectric-dependent hybrid is PBE0 with its share of exact exchange set to 1 over PBEsol's mean optical permittivity there.", "definitions": "Permittivities are relative and at fixed strain, for one domain with classical ions at 0 K, and have no part from moving walls, hopping defects or carriers. a, b and c are the conventional axes of the ideal perovskite structure, as this cell deforms them. Where it shears them, values along a, b and c are along the three perpendicular directions that lie nearest to them. A mean is a third of the trace. A numerical range is for every force constant being 0.1 eV/Å² stiffer or softer, and a permittivity is given as over a value where a direction that carries a dipole is too flat to resolve. The permittivity between two fields is the change in electric displacement over the change in field, each applied to the relaxed cell. An axis's soft mode is the lowest transverse vibration that gives at least a tenth of the ions' permittivity along it, or else the one that gives most. Where several give about a tenth, a slight change in the forces can change which that is. A negative frequency is an imaginary one. A polar distortion is one that allows a polarisation which the ions on their ideal sites wouldn't, and may be only a dopant's off-centring. Shifts are from the nearest ideal sites, less the anions' mean shift. Their polarisation has no part from the electrons, and includes that of the atoms that move around a dopant or vacancy, which isn't ferroelectricity. Space groups hold within 0.012 Å, and coordinations are Hoppe's effective ones. A cell's framework is the bonds of the cations on Ti's sites, up to 1.3 times each one's mean length. The cell counts as its phase while it keeps most of the ideal framework's bonds, gains few others, and keeps roughly its shape, so it may be tilted, distorted, or rebuilt around a dopant.", "known_errors": ["Against measurements, where the first method is judged by marks that were set beforehand. In these checks alone, a cell with any polar distortion counts as having a 1/ε of 0, since none of the measured crystals is ferroelectric.", "1/ε of titanates and KTaO₃ at room temperature, in r²SCAN+rVV10, PBEsol and the LDA: 5 values are off by a mean 46%, 61% and 32%, or with signs −43%, −61% and −12% (mark 20%). That misses. Scored again afterwards, with each polar cell's own permittivity: 5 values are off by a mean 36%, 42% and 32%, or with signs −33%, −41% and −12%.", "1/ε of rutile, titanates and BaZrO₃ under 50 K, in r²SCAN+rVV10, PBEsol and the LDA: 6 values are off by a mean 32%, 49% and 31%, or with signs −27%, −49% and −2.7% (mark 20%). That misses.", "1/ε between undoped oxides or their axes, in r²SCAN+rVV10, PBEsol and the LDA: 20 changes are off by 23%, 24% and 26% of their mean size (mark 50%); the sign is right in 20, 20 and 20 of 20 (mark 80%). That passes. Scored again afterwards, with each polar cell's own permittivity: 20 changes are off by 24%, 26% and 26% of their mean size; the sign is right in 20, 19 and 20 of 20.", "1/ε with doping or alloying, in rutile, perovskites and MgO, where Al in rutile has only a sign, in r²SCAN+rVV10, PBEsol and the LDA: 7 changes are off by 132%, 122% and 136% of their mean size (mark 50%); the sign is right in 8, 5 and 7 of 10 (mark 80%). That misses. Scored again afterwards, with each polar cell's own permittivity: 7 changes are off by 62%, 72% and 63% of their mean size; the sign is right in 8, 6 and 7 of 10.", "Whether a crystal, alloy or strained film is ferroelectric when cold, in r²SCAN+rVV10, PBEsol and the LDA: it's right in 17, 15 and 17 of 19 (mark 80%). That passes.", "SrTiO₃'s permittivity between ±1 MV/cm at room temperature, from a fit that is probably extrapolated, and which of two directions in rutile a field lowers more, in r²SCAN+rVV10, PBEsol and the LDA: 1 value is off by 39%, 54% and 17%, or with signs 39%, 54% and 17% (mark 30%); the sign is right in 1, 1 and 1 of 1 (mark 100%). That misses.", "Undoped oxides' soft modes at room temperature, in r²SCAN+rVV10, PBEsol and the LDA: 11 values are off by a mean 17%, 27% and 15%, or with signs −14%, −27% and −9% (mark 15%). That misses.", "Undoped oxides' lattice constants at room temperature, in r²SCAN+rVV10, PBEsol and the LDA: 12 values are off by a mean 0.2%, 0.3% and 1.2%, or with signs −0.2%, −0.3% and −1.2% (mark 0.5%). That passes.", "Undoped oxides' optical permittivity, which for the first method is PBEsol's on its structure, in r²SCAN+rVV10, PBEsol and the LDA: 7 values are off by a mean 15%, 16% and 15%, or with signs 15%, 16% and 15% (mark 10%). That misses.", "Undoped oxides' gaps, mostly optical ones, in HSE06, the dielectric-dependent hybrid, r²SCAN+rVV10, PBEsol and the LDA: 18 values are off by a mean 8%, 6%, 29%, 42% and 40%, or with signs −2.6%, 3.0%, −29%, −42% and −40% (mark 10%); 11 changes are off by 38%, 20%, 38%, 48% and 43% of their mean size (mark 50%); the sign is right in 10, 11, 10, 9 and 10 of 11 (mark 80%). That passes.", "A ferroelectric cell's permittivity is that of one frozen domain. So a dopant or strain that makes it more polar can lower it here, and yet raise it at room temperature, by bringing the Curie point nearer. No such permittivity has a check against measurements.", "A finer k-mesh moved a soft mode's force constant by up to 0.1 eV/Å² in rutile, anatase and SrTiO₃, which is about 3% of a permittivity of 100, and 30% of one of 1,000. Equivalent axes can differ by as much. Four cases were repeated whole on finer meshes, which moved their gaps by under 1%.", "In the first 63 repeats in Quantum ESPRESSO, with other potentials, PBEsol's 1/ε differed by a median 3%. Soft crystals differed more: KTaO₃'s permittivity was about 330 here and 2,500 there, and BaO's 109 and 75.", "A doped cell is one arrangement, and not an average over them. So the arrangement, and the cell's shape, can decide the sign of a change, and of a trend with the share.", "The learned potential slightly favours polar forms. Of the first 135 cells that were searched again from another seed, two ended lower, by 1 and 4 meV per formula unit. "], "doubts": ["Some of these results are doubtful; see the notes after them."], "static_permittivity_along_a_b_c": {"r²SCAN+rVV10": [61.5, 27.8, 61.5], "PBEsol": [67.5, 32.3, 67.5], "LDA": [88.7, 41.0, 88.7]}, "mean_static_permittivity": {"r²SCAN+rVV10": 50.3, "PBEsol": 55.8, "LDA": 72.8}, "principal_static_permittivities": {"r²SCAN+rVV10": [24.8, 55.3, 70.7], "PBEsol": [28.8, 60.9, 77.6], "LDA": [36.7, 79.0, 103]}, "optical_permittivity_along_a_b_c": {"PBEsol on the r²SCAN+rVV10 structure": [6.02, 5.9, 6.02], "PBEsol": [6.08, 6.02, 6.08], "LDA": [6.28, 6.33, 6.28]}, "along c (the most polarisable axis in PBEsol)": {"static_permittivity's_numerical_range": {"r²SCAN+rVV10": [60.1, 62.9], "PBEsol": [65.8, 69.3], "LDA": [85.9, 91.7]}, "permittivity_between_fields_of_±1_MV_per_cm": {"r²SCAN+rVV10": 231, "PBEsol": 237, "LDA": 221}, "polarisation_gained_in_each_field_uC_per_cm2": {"r²SCAN+rVV10": [36.28, 4.53], "PBEsol": [36.81, 4.91], "LDA": [32.96, 5.91]}, "energy_stored_in_each_field_J_per_cm3": {"r²SCAN+rVV10": [4.84, 2.14], "PBEsol": [4.77, 2.3], "LDA": [4.09, 2.74]}}, "soft_mode_along_a_b_c_per_cm": {"r²SCAN+rVV10": [167, 167, 167], "PBEsol": [156, 156, 156], "LDA": [141, 275, 141]}, "its_share_of_the_ions'_permittivity": {"r²SCAN+rVV10": [0.26, 0.22, 0.26], "PBEsol": [0.21, 0.21, 0.21], "LDA": [0.24, 0.39, 0.24]}, "the_cell's_lowest_and_highest_optical_vibration_per_cm": {"PBEsol": [94, 874]}, "gap_eV": {"r²SCAN+rVV10": 2.25, "PBEsol": 1.84, "LDA": 1.67, "HSE06": 3.26, "dielectric-dependent hybrid": 3.3}, "dielectric-dependent_hybrid's_share_of_exact_exchange": 0.167, "space_group": {"r²SCAN+rVV10": "Cm, with a polar distortion", "PBEsol": "Cm, with a polar distortion", "LDA": "Cm, with a polar distortion"}, "a_b_c_A": {"r²SCAN+rVV10": [4.002, 4.073, 4.002], "PBEsol": [3.988, 4.052, 3.988], "LDA": [3.954, 3.997, 3.954]}, "angles_deg": {"r²SCAN+rVV10": [90.2, 90.1, 89.8], "PBEsol": [90.1, 90.1, 89.9], "LDA": [90.1, 90.0, 89.9]}, "volume_per_formula_unit_A3": {"r²SCAN+rVV10": 65.22, "PBEsol": 64.44, "LDA": 62.48}, "mean_polar_shift_of_Ti_along_a_b_c_A": {"r²SCAN+rVV10": [0.086, 0.152, -0.086], "PBEsol": [0.084, 0.144, -0.084], "LDA": [0.067, 0.115, -0.067]}, "polarisation_of_the_ions'_shifts_by_formal_charges_uC_per_cm2": {"r²SCAN+rVV10": 25.2, "PBEsol": 24.5, "LDA": 20.3}, "mean_angle_at_the_anions_that_join_octahedra_deg": {"r²SCAN+rVV10": 171.9, "PBEsol": 172.1, "LDA": 173.4}, "what_explains_them_in_r²SCAN+rVV10": {"by_element": {"Ba": {"mean_bond_A": 2.841, "shortest_bond_A": 2.755, "coordination": 11.8, "largest_shift_A": 0.14, "mean_PBEsol_born_charge_along_a_b_c_e": [2.79, 2.81, 2.79]}, "Ti": {"mean_bond_A": 1.948, "shortest_bond_A": 1.842, "coordination": 5.0, "largest_shift_A": 0.21, "mean_PBEsol_born_charge_along_a_b_c_e": [6.32, 5.75, 6.32]}, "Nb": {"mean_bond_A": 1.991, "shortest_bond_A": 1.829, "coordination": 5.1, "largest_shift_A": 0.22, "mean_PBEsol_born_charge_along_a_b_c_e": [7.01, 6.61, 7.01]}, "O": {"largest_shift_A": 0.06, "mean_PBEsol_born_charge_along_a_b_c_e": [-3.1, -2.77, -3.1]}, "N": {"largest_shift_A": 0.02, "mean_PBEsol_born_charge_along_a_b_c_e": [-2.14, -5.63, -2.14]}}, "framework's_bonds": {"ideal": 48, "lost": 0, "new": 0}, "valence_edge": {"over_the_mean_potential_at_the_oxygen_cores_eV": 122.39, "elements'_shares": {"O": 0.63, "N": 0.29, "Nb": 0.05}}, "conduction_edge": {"over_the_mean_potential_at_the_oxygen_cores_eV": 124.64, "elements'_shares": {"Ti": 0.73, "Nb": 0.18, "O": 0.07}}}, "changes": {"from": "perovskite BaTiO₃, stress-free", "1000 over the mean static permittivity": {"r²SCAN+rVV10": -0.6, "PBEsol": 0.0, "LDA": 2.5, "methods_agree_on_the_sign": "no"}, "the permittivity between fields of ±1 MV/cm along the most polarisable axis": {"r²SCAN+rVV10": 177.6, "PBEsol": 170.6, "LDA": -38.0, "methods_agree_on_the_sign": "no"}, "the gap, in eV": {"r²SCAN+rVV10": -0.5, "PBEsol": -0.48, "LDA": -0.46, "HSE06": -0.61, "dielectric-dependent hybrid": -0.58, "methods_agree_on_the_sign": "yes"}}, "r²SCAN+rVV10_structure": {"cell_A": [[8.003, 0.012, -0.006], [0.012, 8.146, -0.012], [-0.006, -0.012, 8.003]], "fractional_positions": {"Ba": "0.9992 0.0084 0.0008; 0.9991 0.0075 0.4948; 0.0026 0.5020 0.9974; 0.0026 0.5026 0.4979; 0.5052 0.0075 0.0009; 0.5050 0.0070 0.4950; 0.5021 0.5026 0.9974; 0.5021 0.5031 0.4979", "Ti": "0.2578 0.2640 0.2419; 0.2602 0.2569 0.7398; 0.2595 0.7629 0.2483; 0.7568 0.2649 0.2432; 0.7581 0.2640 0.7422; 0.7597 0.7617 0.2403; 0.7517 0.7629 0.7405", "Nb": "0.2509 0.7703 0.7491", "O": "0.2477 0.2467 0.0087; 0.9936 0.2474 0.2529; 0.2484 0.9888 0.2515; 0.2479 0.2467 0.5036; 0.9913 0.2467 0.7523; 0.2475 0.7437 0.0051; 0.9938 0.7458 0.2520; 0.2484 0.4898 0.2514; 0.2475 0.7432 0.4981; 0.9949 0.7437 0.7525; 0.2472 0.4863 0.7528; 0.7471 0.2474 0.0064; 0.4956 0.2470 0.2530; 0.7484 0.9890 0.2516; 0.7470 0.2470 0.5044; 0.4964 0.2467 0.7521; 0.7485 0.9888 0.7516; 0.7480 0.7458 0.0062; 0.4936 0.7461 0.2520; 0.7478 0.4909 0.2522; 0.7480 0.7461 0.5064; 0.5019 0.7432 0.7525; 0.7486 0.4898 0.7516", "N": "0.2482 0.9949 0.7518"}}, "notes_on_the_results": {"doubts": ["In r²SCAN+rVV10, PBEsol and the LDA a field of 1 MV/cm seems to switch the cell to another polarisation or form, which may even lie slightly lower, so the permittivity between the fields includes that jump, and may not be reversible.", "In r²SCAN+rVV10, PBEsol and the LDA the cell is polar, so its permittivity may be a frozen ferroelectric's, and far from that at room temperature."]}, "run_times": ["a search with the learned potential PET-MAD (40 atoms): 327 s on 16 vCPUs (AMD EPYC).", "PBEsol relaxation in VASP, 4 runs (40 atoms): 336 to 684 s each on 32 vCPUs (AMD EPYC).", "PBEsol forces on displaced atoms in VASP, 8 runs (40 atoms): 1,297 to 2,732 s each on 32 vCPUs (AMD EPYC, Intel Xeon).", "r²SCAN+rVV10 relaxation in VASP (40 atoms): 1,757 s on 32 vCPUs (AMD EPYC).", "PBEsol permittivity and Born charges by perturbation theory in VASP, 2 runs (40 atoms): 1,754 to 2,341 s each on 32 vCPUs (AMD EPYC).", "r²SCAN+rVV10 forces on displaced atoms in VASP, 5 runs (40 atoms): 1,160 to 1,817 s each on 32 vCPUs (AMD EPYC).", "r²SCAN+rVV10 relaxation under constant forces in VASP, 10 runs (40 atoms): 956 to 2,500 s each on 32 vCPUs (AMD EPYC, Intel Xeon).", "r²SCAN+rVV10 levels on a fine mesh in VASP (40 atoms): 899 s on 32 vCPUs (AMD EPYC).", "PBEsol relaxation under constant forces in VASP, 4 runs (40 atoms): 419 to 1,254 s each on 32 vCPUs (AMD EPYC).", "PBEsol levels on a fine mesh in VASP, 2 runs (40 atoms): 656 to 1,034 s each on 32 vCPUs (AMD EPYC).", "LDA relaxation in VASP (40 atoms): 617 s on 32 vCPUs (AMD EPYC).", "LDA forces on displaced atoms in VASP, 4 runs (40 atoms): 261 to 1,155 s each on 32 vCPUs (AMD EPYC, Intel Xeon).", "LDA permittivity and Born charges by perturbation theory in VASP (40 atoms): 2,062 s on 32 vCPUs (AMD EPYC).", "LDA relaxation under constant forces in VASP, 2 runs (40 atoms): 750 to 808 s each on 32 vCPUs (AMD EPYC, Intel Xeon).", "LDA levels on a fine mesh in VASP (40 atoms): 601 s on 32 vCPUs (AMD EPYC).", "HSE06 single point in VASP (40 atoms): 996 s on 32 vCPUs (AMD EPYC).", "dielectric-dependent hybrid single point in VASP (40 atoms): 657 s on 32 vCPUs (AMD EPYC)."]}